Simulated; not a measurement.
{"material": "β-AlGaO₃/β-Ga₂O₃ on β-Al₀.₂₅Ga₁.₇₅O₃(010)", "family": "junctions of β-Ga₂O₃'s alloys", "design": {"substrate": "beta-Al0.25Ga1.75O3", "face": "010", "first": "beta-AlGaO3", "second": "beta-Ga2O3"}, "junction": "β-AlGaO₃/β-Ga₂O₃ on β-Al₀.₂₅Ga₁.₇₅O₃(010)", "structure": "β-gallia", "substrate": "β-Al₀.₂₅Ga₁.₇₅O₃", "face": "(010)", "method": {"program": "dft", "version": "0.2.0 for most permittivities and relaxations of superlattices", "settings": "PAW at 520 eV. Each layer is relaxed in r²SCAN as a strained bulk crystal. Its band edges are those of a dielectric-dependent hybrid, which is PBE0 with its share of exact exchange set once to the inverse of the layer's electronic permittivity in r²SCAN. r²SCAN adds the shifts from a finer k-mesh and from spin–orbit coupling. The potentials at the atoms of an r²SCAN superlattice line up the two layers, whose middles are held while the interfaces relax, and the barriers are the mean of its two interfaces'."}, "check_against_measurements": {"summary": "The barrier for electrons was compared with 10 measured junctions of β-(Al,Ga)₂O₃ on β-Ga₂O₃ (Bhuiyan et al., 2020, 2021 and 2023; Wakabayashi et al., 2018), each a valence offset from photoemission plus measured gaps, with up to 52% Al, which was rounded to eighths. Its mean error was 0.07 eV in a value and 0.12 eV in a change between two junctions, but nine of the ten come from one laboratory and are uncertain by 0.15 to 0.2 eV, and four are on (100), which isn't offered here since its calculated value depends by up to 0.2 eV on where the alloy's cell is cut. The barrier for holes, on which the type of alignment rests, failed its check, and the face's effect, alloys with In or more Al, other substrates and the gaps are unchecked.", "properties": {"barrier for electrons": {"bar": "met", "least_change_taken_as_resolved": "0.2 eV"}}, "failed": {"barrier for holes": "an error in a change of 0.133 eV, against a bar of 0.06 and 0.125 for predicting no change"}}, "warnings": "An alloy is one small ordered cell, the interfaces are undoped, and the atoms don't vibrate. Whether a layer could be grown, or would relax its strain, separate or take another structure, is untested.", "definitions": "The barrier for electrons is the second layer's conduction edge less the first's, and that for holes is the first's valence edge less the second's. Of the four methods, the last is the result, and the only one that the check against measurements speaks of. The substrate only sets the lattice in the plane. Strain is positive under tension, against a lattice that in an alloy is interpolated linearly between calculated ones.", "barriers_from_the_first_layer_into_the_second_eV": {"r²SCAN": {"electrons": -0.992, "holes": 0.267}, "HSE06": {"electrons": -0.948, "holes": 0.225}, "dielectric-dependent hybrid": {"electrons": -1.079, "holes": -0.008}, "that hybrid with spin–orbit coupling": {"electrons": -1.079, "holes": -0.008}}, "calculated_alignment": "between straddling and staggered, as one barrier is under 0.1 eV", "layers": [{"material": "β-AlGaO₃", "is_an_ordered_model_of_an_alloy": true, "strains_along_the_cell_vectors_in_the_plane_percent": [1.24, 1.39], "principal_strains_in_the_plane_percent": [1.22, 1.45], "strain_along_the_growth_percent": -1.38, "mean_bonds_A": {"Al–O": 1.938, "Ga–O in tetrahedra": 1.85}, "electronic_permittivity_r2scan": 3.36, "share_of_exact_exchange": 0.298, "orbitals_of_the_edges_r2scan": {"valence": {"O 2p": 0.981, "Ga 4p": 0.007}, "conduction": {"O 2s": 0.302, "O 2p": 0.06, "Al 3s": 0.197, "Ga 4s": 0.424, "Ga 4p": 0.015}}, "gap_eV": {"r²SCAN": 3.801, "HSE06": 4.948, "dielectric-dependent hybrid": 6.194, "that hybrid with spin–orbit coupling": 6.194}, "structure_before_relaxing_A": {"symbols": ["O", "O", "O", "O", "O", "O", "O", "O", "O", "O", "O", "O", "Al", "Al", "Al", "Al", "Ga", "Ga", "Ga", "Ga"], "cell": [[5.785, 0.0, 0.0], [-2.9179, 11.843862, 0.0], [0.0, 0.0, 2.950434]], "positions": [[0.154896, 1.954237, 0.0], [2.752158, 2.048988, 0.0], [0.039466, 5.874555, 0.0], [2.827633, 5.969306, 0.0], [0.114941, 9.794874, 0.0], [2.712203, 9.889625, 0.0], [4.286583, 0.047375, 1.475217], [1.573892, 3.872943, 1.475217], [4.171153, 3.967694, 1.475217], [-1.304054, 7.876168, 1.475217], [1.293208, 7.970919, 1.475217], [-1.419484, 11.796486, 1.475217], [2.976424, 4.026913, 0.0], [-0.109324, 7.816949, 0.0], [1.349626, 1.895018, 1.475217], [1.517474, 9.948844, 1.475217], [4.336464, 1.065948, 0.0], [-1.469364, 10.777914, 0.0], [-0.010414, 4.855983, 1.475217], [2.877514, 6.987878, 1.475217]]}, "structure_after_relaxing_A": {"symbols": ["O", "O", "O", "O", "O", "O", "O", "O", "O", "O", "O", "O", "Al", "Al", "Al", "Al", "Ga", "Ga", "Ga", "Ga"], "cell": [[5.785, 0.0, 0.0], [-2.9179, 11.843862, 0.0], [0.0, 0.0, 2.932903]], "positions": [[0.199798, 1.932201, 0.0], [2.744019, 2.080499, 0.0], [0.042991, 5.938378, 0.0], [2.824108, 5.905484, -0.0], [0.123081, 9.763363, 0.0], [2.667302, 9.91166, 0.0], [4.283059, -0.016447, 1.466451], [1.582031, 3.841432, 1.466451], [4.126252, 3.989729, 1.466451], [-1.259153, 7.854132, 1.466451], [1.285069, 8.00243, 1.466451], [-1.415959, 11.860309, 1.466451], [2.943689, 4.03186, 0.0], [-0.076589, 7.812002, 0.0], [1.382361, 1.890071, 1.466451], [1.484739, 9.953791, 1.466451], [4.347269, 1.083007, 0.0], [-1.480169, 10.760854, -0.0], [-0.021219, 4.838923, 1.466451], [2.888319, 7.004938, 1.466451]]}}, {"material": "β-Ga₂O₃", "is_an_ordered_model_of_an_alloy": false, "strains_along_the_cell_vectors_in_the_plane_percent": [-0.41, -0.46], "principal_strains_in_the_plane_percent": [-0.48, -0.41], "strain_along_the_growth_percent": 0.27, "mean_bonds_A": {"Ga–O": 1.994, "Ga–O in tetrahedra": 1.841}, "electronic_permittivity_r2scan": 3.76, "share_of_exact_exchange": 0.266, "orbitals_of_the_edges_r2scan": {"valence": {"O 2p": 0.986, "Ga 4p": 0.005, "Ga 3d": 0.007}, "conduction": {"O 2s": 0.32, "O 2p": 0.01, "Ga 4s": 0.66, "Ga 4p": 0.01}}, "gap_eV": {"r²SCAN": 3.076, "HSE06": 4.225, "dielectric-dependent hybrid": 5.106, "that hybrid with spin–orbit coupling": 5.107}, "structure_before_relaxing_A": {"symbols": ["O", "O", "O", "O", "O", "O", "O", "O", "O", "O", "O", "O", "Ga", "Ga", "Ga", "Ga", "Ga", "Ga", "Ga", "Ga"], "cell": [[5.785, 0.0, 0.0], [-2.9179, 11.843862, 0.0], [0.0, 0.0, 3.047079]], "positions": [[0.154896, 1.954237, 0.0], [2.752158, 2.048988, 0.0], [0.039466, 5.874555, 0.0], [2.827633, 5.969306, 0.0], [0.114941, 9.794874, 0.0], [2.712203, 9.889625, 0.0], [4.286583, 0.047375, 1.523539], [1.573892, 3.872943, 1.523539], [4.171153, 3.967694, 1.523539], [-1.304054, 7.876168, 1.523539], [1.293208, 7.970919, 1.523539], [-1.419484, 11.796486, 1.523539], [2.976424, 4.026913, 0.0], [-0.109324, 7.816949, 0.0], [1.349626, 1.895018, 1.523539], [1.517474, 9.948844, 1.523539], [4.336464, 1.065948, 0.0], [-1.469364, 10.777914, 0.0], [-0.010414, 4.855983, 1.523539], [2.877514, 6.987878, 1.523539]]}, "structure_after_relaxing_A": {"symbols": ["O", "O", "O", "O", "O", "O", "O", "O", "O", "O", "O", "O", "Ga", "Ga", "Ga", "Ga", "Ga", "Ga", "Ga", "Ga"], "cell": [[5.785, 0.0, 0.0], [-2.9179, 11.843862, 0.0], [0.0, 0.0, 3.047164]], "positions": [[0.150551, 1.952329, -0.0], [2.751075, 2.05019, -0.0], [0.031508, 5.878118, -0.0], [2.835592, 5.965744, -0.0], [0.116024, 9.793672, -0.0], [2.716549, 9.891533, -0.0], [4.294542, 0.043813, 1.523582], [1.574974, 3.871741, 1.523582], [4.175499, 3.969602, 1.523582], [-1.3084, 7.87426, 1.523582], [1.292125, 7.972121, 1.523582], [-1.427442, 11.800049, 1.523582], [2.973762, 4.039016, -0.0], [-0.106662, 7.804845, 0.0], [1.352288, 1.882915, 1.523582], [1.514812, 9.960947, 1.523582], [4.333182, 1.069778, -0.0], [-1.466082, 10.774084, 0.0], [-0.007132, 4.852153, 1.523582], [2.874232, 6.991709, 1.523582]]}}], "superlattice": {"thicknesses_A": {"β-AlGaO₃": 10.3, "β-Ga₂O₃": 10.7}, "atoms_held": [2, 5, 9, 12, 16, 19, 22, 25, 29, 32, 36, 39, 44, 47, 50, 53, 58, 61, 64, 67, 71, 74, 78, 81, 85, 88, 93, 96, 100, 103, 107, 110, 113, 116, 121, 124, 127, 130, 135, 138], "structure_before_relaxing_A": {"symbols": ["O", "O", "O", "O", "O", "O", "O", "O", "O", "O", "O", "O", "O", "O", "O", "O", "O", "O", "O", "O", "O", "O", "O", "O", "O", "O", "O", "O", "O", "O", "O", "O", "O", "O", "O", "O", "O", "O", "O", "O", "O", "O", "Al", "Al", "Al", "Al", "Al", "Al", "Al", "Al", "Al", "Al", "Al", "Al", "Al", "Al", "Ga", "Ga", "Ga", "Ga", "Ga", "Ga", "Ga", "Ga", "Ga", "Ga", "Ga", "Ga", "Ga", "Ga", "O", "O", "O", "O", "O", "O", "O", "O", "O", "O", "O", "O", "O", "O", "O", "O", "O", "O", "O", "O", "O", "O", "O", "O", "O", "O", "O", "O", "O", "O", "O", "O", "O", "O", "O", "O", "O", "O", "O", "O", "O", "O", "Ga", "Ga", "Ga", "Ga", "Ga", "Ga", "Ga", "Ga", "Ga", "Ga", "Ga", "Ga", "Ga", "Ga", "Ga", "Ga", "Ga", "Ga", "Ga", "Ga", "Ga", "Ga", "Ga", "Ga", "Ga", "Ga", "Ga", "Ga"], "cell": [[5.785, 0.0, 0.0], [-2.9179, 11.843862, 0.0], [0.0, 0.0, 20.930234]], "positions": [[0.199798, 1.932201, 0.0], [0.199798, 1.932201, 2.932903], [0.199798, 1.932201, 5.865806], [0.199798, 1.932201, 8.798709], [2.744019, 2.080499, 2.932903], [2.744019, 2.080499, 5.865806], [2.744019, 2.080499, 8.798709], [0.042991, 5.938378, 0.0], [0.042991, 5.938378, 2.932903], [0.042991, 5.938378, 5.865806], [0.042991, 5.938378, 8.798709], [2.824108, 5.905484, 2.932903], [2.824108, 5.905484, 5.865806], [2.824108, 5.905484, 8.798709], [0.123081, 9.763363, 0.0], [0.123081, 9.763363, 2.932903], [0.123081, 9.763363, 5.865806], [0.123081, 9.763363, 8.798709], [2.667302, 9.91166, 2.932903], [2.667302, 9.91166, 5.865806], [2.667302, 9.91166, 8.798709], [1.365159, 11.827415, 1.466451], [1.365159, 11.827415, 4.399354], [1.365159, 11.827415, 7.332257], [1.582031, 3.841432, 1.466451], [1.582031, 3.841432, 4.399354], [1.582031, 3.841432, 7.332257], [1.582031, 3.841432, 10.26516], [4.126252, 3.989729, 1.466451], [4.126252, 3.989729, 4.399354], [4.126252, 3.989729, 7.332257], [-1.259153, 7.854132, 1.466451], [-1.259153, 7.854132, 4.399354], [-1.259153, 7.854132, 7.332257], [-1.259153, 7.854132, 10.26516], [1.285069, 8.00243, 1.466451], [1.285069, 8.00243, 4.399354], [1.285069, 8.00243, 7.332257], [1.501941, 0.016447, 1.466451], [1.501941, 0.016447, 4.399354], [1.501941, 0.016447, 7.332257], [1.501941, 0.016447, 10.26516], [2.943689, 4.03186, 0.0], [2.943689, 4.03186, 2.932903], [2.943689, 4.03186, 5.865806], [2.943689, 4.03186, 8.798709], [-0.076589, 7.812002, 2.932903], [-0.076589, 7.812002, 5.865806], [-0.076589, 7.812002, 8.798709], [1.382361, 1.890071, 1.466451], [1.382361, 1.890071, 4.399354], [1.382361, 1.890071, 7.332257], [1.484739, 9.953791, 1.466451], [1.484739, 9.953791, 4.399354], [1.484739, 9.953791, 7.332257], [1.484739, 9.953791, 10.26516], [4.347269, 1.083007, 0.0], [4.347269, 1.083007, 2.932903], [4.347269, 1.083007, 5.865806], [4.347269, 1.083007, 8.798709], [-1.480169, 10.760854, 2.932903], [-1.480169, 10.760854, 5.865806], [-1.480169, 10.760854, 8.798709], [-0.021219, 4.838923, 1.466451], [-0.021219, 4.838923, 4.399354], [-0.021219, 4.838923, 7.332257], [2.888319, 7.004938, 1.466451], [2.888319, 7.004938, 4.399354], [2.888319, 7.004938, 7.332257], [2.888319, 7.004938, 10.26516], [0.150551, 1.952329, 11.788742], [0.150551, 1.952329, 14.835906], [0.150551, 1.952329, 17.88307], [2.751075, 2.05019, 11.788742], [2.751075, 2.05019, 14.835906], [2.751075, 2.05019, 17.88307], [2.751075, 2.05019, -0.0], [0.031508, 5.878118, 11.788742], [0.031508, 5.878118, 14.835906], [0.031508, 5.878118, 17.88307], [2.835592, 5.965744, 11.788742], [2.835592, 5.965744, 14.835906], [2.835592, 5.965744, 17.88307], [2.835592, 5.965744, -0.0], [0.116024, 9.793672, 11.788742], [0.116024, 9.793672, 14.835906], [0.116024, 9.793672, 17.88307], [2.716549, 9.891533, 11.788742], [2.716549, 9.891533, 14.835906], [2.716549, 9.891533, 17.88307], [2.716549, 9.891533, -0.0], [4.294542, 0.043813, 10.26516], [4.294542, 0.043813, 13.312324], [4.294542, 0.043813, 16.359489], [4.294542, 0.043813, 19.406652], [1.574974, 3.871741, 13.312324], [1.574974, 3.871741, 16.359489], [1.574974, 3.871741, 19.406652], [4.175499, 3.969602, 10.26516], [4.175499, 3.969602, 13.312324], [4.175499, 3.969602, 16.359489], [4.175499, 3.969602, 19.406652], [-1.3084, 7.87426, 13.312324], [-1.3084, 7.87426, 16.359489], [-1.3084, 7.87426, 19.406652], [1.292125, 7.972121, 10.26516], [1.292125, 7.972121, 13.312324], [1.292125, 7.972121, 16.359489], [1.292125, 7.972121, 19.406652], [-1.427442, 11.800049, 13.312324], [-1.427442, 11.800049, 16.359489], [-1.427442, 11.800049, 19.406652], [2.973762, 4.039016, 11.788742], [2.973762, 4.039016, 14.835906], [2.973762, 4.039016, 17.88307], [-0.106662, 7.804845, 11.788742], [-0.106662, 7.804845, 14.835906], [-0.106662, 7.804845, 17.88307], [-0.106662, 7.804845, -0.0], [1.352288, 1.882915, 10.26516], [1.352288, 1.882915, 13.312324], [1.352288, 1.882915, 16.359489], [1.352288, 1.882915, 19.406652], [1.514812, 9.960947, 13.312324], [1.514812, 9.960947, 16.359489], [1.514812, 9.960947, 19.406652], [4.333182, 1.069778, 11.788742], [4.333182, 1.069778, 14.835906], [4.333182, 1.069778, 17.88307], [-1.466082, 10.774084, 11.788742], [-1.466082, 10.774084, 14.835906], [-1.466082, 10.774084, 17.88307], [-1.466082, 10.774084, -0.0], [-0.007132, 4.852153, 10.26516], [-0.007132, 4.852153, 13.312324], [-0.007132, 4.852153, 16.359489], [-0.007132, 4.852153, 19.406652], [2.874232, 6.991709, 13.312324], [2.874232, 6.991709, 16.359489], [2.874232, 6.991709, 19.406652]]}, "structure_after_relaxing_A": {"symbols": ["O", "O", "O", "O", "O", "O", "O", "O", "O", "O", "O", "O", "O", "O", "O", "O", "O", "O", "O", "O", "O", "O", "O", "O", "O", "O", "O", "O", "O", "O", "O", "O", "O", "O", "O", "O", "O", "O", "O", "O", "O", "O", "Al", "Al", "Al", "Al", "Al", "Al", "Al", "Al", "Al", "Al", "Al", "Al", "Al", "Al", "Ga", "Ga", "Ga", "Ga", "Ga", "Ga", "Ga", "Ga", "Ga", "Ga", "Ga", "Ga", "Ga", "Ga", "O", "O", "O", "O", "O", "O", "O", "O", "O", "O", "O", "O", "O", "O", "O", "O", "O", "O", "O", "O", "O", "O", "O", "O", "O", "O", "O", "O", "O", "O", "O", "O", "O", "O", "O", "O", "O", "O", "O", "O", "O", "O", "Ga", "Ga", "Ga", "Ga", "Ga", "Ga", "Ga", "Ga", "Ga", "Ga", "Ga", "Ga", "Ga", "Ga", "Ga", "Ga", "Ga", "Ga", "Ga", "Ga", "Ga", "Ga", "Ga", "Ga", "Ga", "Ga", "Ga", "Ga"], "cell": [[5.785, 0.0, 0.0], [-2.9179, 11.843862, 0.0], [0.0, 0.0, 20.930234]], "positions": [[0.178758, 1.93821, 0.028566], [0.200621, 1.930684, 2.93319], [0.199798, 1.932201, 5.865806], [0.166093, 1.931885, 8.751797], [2.745513, 2.079626, 2.933306], [2.744019, 2.080499, 5.865806], [2.757729, 2.085099, 8.761353], [0.035894, 5.883488, -0.038498], [0.041182, 5.929815, 2.922812], [0.042991, 5.938378, 5.865806], [0.048406, 5.946195, 8.812205], [2.815159, 5.898774, 2.933863], [2.824108, 5.905484, 5.865806], [2.826194, 5.908312, 8.81473], [0.125303, 9.80037, 0.018857], [0.123855, 9.768185, 2.935613], [0.123081, 9.763363, 5.865806], [0.123101, 9.764171, 8.803461], [2.667603, 9.928429, 2.937789], [2.667302, 9.91166, 5.865806], [2.655985, 9.920087, 8.80389], [1.367244, 11.830243, 1.45043], [1.365158, 11.827415, 4.399354], [1.356209, 11.820705, 7.331298], [1.582051, 3.84224, 1.461699], [1.582031, 3.841432, 4.399354], [1.582805, 3.846254, 7.329547], [1.584253, 3.878439, 10.246303], [4.114935, 3.998156, 1.46127], [4.126252, 3.989729, 4.399354], [4.126553, 4.006498, 7.327371], [-1.292857, 7.853816, 1.513363], [-1.259153, 7.854132, 4.399354], [-1.258329, 7.852615, 7.33197], [-1.280192, 7.860141, 10.236594], [1.298779, 8.00703, 1.503808], [1.285069, 8.00243, 4.399354], [1.286563, 8.001557, 7.331854], [1.507356, 0.024264, 1.452955], [1.501941, 0.016447, 4.399354], [1.500132, 0.007884, 7.342348], [1.494844, -0.038443, 10.303659], [2.943297, 4.031435, -0.012974], [2.942015, 4.031484, 2.934384], [2.943689, 4.03186, 5.865806], [2.946968, 4.035292, 8.789563], [-0.073377, 7.808448, 2.943229], [-0.076589, 7.812002, 5.865806], [-0.070723, 7.816426, 8.794212], [1.388227, 1.894495, 1.470948], [1.382361, 1.890071, 4.399354], [1.385573, 1.886517, 7.321931], [1.488018, 9.957223, 1.475597], [1.484739, 9.953791, 4.399354], [1.483065, 9.953415, 7.330776], [1.484347, 9.953366, 10.278134], [4.336638, 1.0858, -0.018973], [4.349147, 1.077589, 2.926386], [4.347269, 1.083007, 5.865806], [4.33091, 1.062243, 8.807385], [-1.476628, 10.766769, 2.92499], [-1.480169, 10.760854, 5.865806], [-1.484786, 10.744819, 8.807269], [-0.025836, 4.822888, 1.457892], [-0.021219, 4.838923, 4.399354], [-0.017678, 4.844838, 7.34017], [2.87196, 6.984174, 1.457775], [2.888319, 7.004938, 4.399354], [2.890197, 6.99952, 7.338774], [2.877688, 7.007731, 10.284133], [0.136737, 1.959137, 11.796214], [0.15055, 1.952329, 14.835906], [0.149454, 1.969838, 17.887528], [2.752984, 2.051942, 11.795554], [2.751075, 2.05019, 14.835906], [2.750582, 2.054777, 17.885789], [2.756099, 2.09022, 0.01978], [0.033321, 5.879858, 11.805077], [0.031508, 5.878118, 14.835906], [0.022805, 5.868809, 17.885138], [2.838687, 5.973686, 11.801801], [2.835592, 5.965744, 14.835906], [2.831883, 5.955435, 17.873232], [2.828223, 5.909463, -0.036269], [0.127148, 9.794523, 11.747252], [0.116024, 9.793672, 14.835906], [0.118211, 9.791612, 17.883405], [2.683252, 9.892534, 11.73991], [2.716549, 9.891533, 14.835906], [2.716623, 9.891108, 17.88274], [2.695473, 9.902385, 0.028739], [4.287173, -0.012468, 10.30143], [4.290833, 0.033504, 13.322162], [4.294542, 0.043813, 16.359489], [4.297637, 0.051755, 19.393594], [1.577161, 3.869681, 13.311989], [1.574974, 3.871741, 16.359489], [1.586098, 3.872592, 19.448142], [4.154423, 3.980454, 10.236422], [4.175573, 3.969177, 13.312654], [4.175499, 3.969602, 16.359489], [4.142202, 3.970603, 19.455485], [-1.309496, 7.891769, 13.307866], [-1.3084, 7.87426, 16.359489], [-1.322213, 7.881068, 19.39918], [1.297149, 8.012151, 10.24538], [1.291632, 7.976708, 13.309605], [1.292125, 7.972121, 16.359489], [1.294034, 7.973873, 19.39984], [-1.436145, 11.79074, 13.310257], [-1.427442, 11.800049, 16.359489], [-1.425629, 11.801789, 19.390317], [2.98017, 4.043044, 11.783825], [2.973762, 4.039016, 14.835906], [2.978915, 4.034344, 17.893888], [-0.106116, 7.805823, 11.780752], [-0.106662, 7.804846, 14.835906], [-0.107519, 7.802555, 17.885251], [-0.108956, 7.804861, -0.016569], [1.349994, 1.88293, 10.281729], [1.351431, 1.880624, 13.310143], [1.352288, 1.882914, 16.359489], [1.352834, 1.883892, 19.414642], [1.519965, 9.956275, 13.301506], [1.514812, 9.960947, 16.359489], [1.52122, 9.964975, 19.41157], [4.327727, 1.051237, 11.796436], [4.333182, 1.069778, 14.835906], [4.335755, 1.075583, 17.875595], [-1.480378, 10.74892, 11.796664], [-1.466082, 10.774084, 14.835906], [-1.463605, 10.767425, 17.876231], [-1.474409, 10.775649, -0.019014], [-0.015459, 4.853718, 10.284174], [-0.004655, 4.845494, 13.319163], [-0.007132, 4.852153, 16.359489], [-0.021428, 4.826989, 19.39873], [2.876805, 6.997514, 13.319799], [2.874232, 6.991709, 16.359489], [2.868777, 6.973168, 19.398959]]}}, "run_times": ["r²SCAN relaxation of a strained layer in the DFT code, 2 runs (20 atoms): 21 to 40 s each on 16 vCPUs (AMD EPYC, Intel Xeon).", "r²SCAN bands and permittivity of a strained layer in the DFT code, 2 runs (20 atoms): 56 to 116 s each on 16 vCPUs (AMD EPYC, Intel Xeon).", "r²SCAN, HSE06, dielectric-dependent hybrid and spin–orbit levels of a strained layer in the DFT code, 2 runs (20 atoms): 77 to 137 s each on 16 vCPUs (AMD EPYC, Intel Xeon).", "r²SCAN relaxation of the superlattice (140 atoms): 87 s on 16 vCPUs (AMD EPYC)."]}